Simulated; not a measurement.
{"material": "amorphous Ta₀.₉Be₀.₁O₂.₃₅ on GaN", "family": "amorphous insulators on GaN and silicon carbide", "design": {"channel": "GaN", "host": "Ta", "guest": "Be", "share": 0.1, "nitrogen": 0}, "what": "one periodic stack of amorphous Ta₀.₉Be₀.₁O₂.₃₅ and GaN(0001), with two interfaces", "formula": "Be3Ga120Ta28H18N120O82", "method": "Quenched from the melt with the learned potential PET-MAD, and partly relaxed in r²SCAN with the channel's inner planes held. The barriers use this stack's line-up, HSE06 edges for the channel, and dielectric-dependent PBE0 edges for the vibrating glass. The channel is two mirrored halves, whose backs are capped with hydrogen and face each other across a gap.", "check_against_measurements": {"summary": "Barriers for holes were compared with 18 photoemission values from three groups, mostly of simple oxides on GaN. A change of insulator within one group's values was 0.63 eV off, against 1.03 eV for predicting no change, but among the metal oxides alone it was hardly better than predicting no change. Barriers for electrons failed the same check (1.6 eV off, no better than no change), and oxynitrides, the interface's own dipole and the other properties are unchecked.", "properties": {"barrier for holes": {"bar": "missed, with an error in a change of 0.63 eV, where 0.5 was allowed and predicting no change gives 1.03", "least_change_taken_as_resolved": "0.65 eV"}}, "failed": {"barrier for electrons": "an error in a change of 1.63 eV, against a bar of 0.50 and 1.60 for predicting no change"}}, "known_limit": "Against 12 measured cases on GaN and SiC, ten of this method's conduction edges were within about 0.8 eV, as often high as low. MgO's was about 3 eV too low, and that of an oxide of Al and Ti 1.5 eV too high. So a change in the barrier for electrons between insulators was no better than predicting none.", "caveats": ["By our own rule, a cell is partly crystallised if its cations' strongest Bragg peak is over half a perfect crystal's. Glassy ones have 0.15 to 0.4 of it, and some lie between.", "The hybrid's gaps of these glasses can miss those of real films by about 2 eV either way. Silica's is 9.9 eV against a measured 8.9 (Afanas'ev and Stesmans, 2000), and MgO's barriers on GaN are 2.3 eV for holes and 0.1 for electrons, against a measured 1.2 and 2.8 (Supardan and colleagues, 2019)."], "against_photoemission": "This very pair wasn't compared. In the check's Ta₂O₅ on GaN, the insulator's conduction edge over the channel's valence edge is 0.78 eV above one group's measured value, and the barrier for holes is 0.44 eV above one group's measured value. This design may miss by another amount.", "quench_ps": 13.8, "partly_crystallised": false, "strongest_bragg_peak_of_the_cations": 0.252, "barriers_ev": {"electrons": 1.119, "holes": 1.192}, "r2scan_gap_at_one_k_point_ev": 2.385, "largest_force_left_ev_angstrom": 0.121, "structure_from_learned_potential": {"lattice_angstrom": [[9.567, 5.524, 0.0], [-9.567, 5.524, 0.0], [0.0, 0.0, 46.487]], "sites_fractional": [["Ga", 0.9921, 0.496, 0.6023], ["Ga", 0.1687, 0.8283, 0.6055], ["Ga", 0.9967, 0.9968, 0.6042], ["Ga", 0.1601, 0.332, 0.6029], ["Ga", 0.329, 0.663, 0.6042], ["Ga", 0.3322, 0.1695, 0.6046], ["Ga", 0.4941, 0.4946, 0.6026], ["Ga", 0.6614, 0.8272, 0.6019], ["Ga", 0.5008, 0.0047, 0.6052], ["Ga", 0.6614, 0.3307, 0.5986], ["Ga", 0.829, 0.6604, 0.6039], ["Ga", 0.8277, 0.1594, 0.6003], ["N", 0.162, 0.6601, 0.5898], ["N", 0.3318, 0.0008, 0.5915], ["N", 0.1619, 0.1644, 0.5908], ["N", 0.3275, 0.4973, 0.5892], ["N", 0.4957, 0.8338, 0.591], ["N", 0.4927, 0.3306, 0.5878], ["N", 0.6631, 0.6612, 0.5896], ["N", 0.8299, 0.9929, 0.5888], ["N", 0.6637, 0.163, 0.5881], ["N", 0.8313, 0.4992, 0.5878], ["N", 0.0004, 0.8299, 0.5918], ["N", 0.9935, 0.3302, 0.5886], ["Ga", 0.1663, 0.6659, 0.5479], ["Ga", 0.3333, 0.0004, 0.5488], ["Ga", 0.1663, 0.1664, 0.5483], ["Ga", 0.3325, 0.4999, 0.5477], ["Ga", 0.4991, 0.8337, 0.5483], ["Ga", 0.498, 0.333, 0.5468], ["Ga", 0.6664, 0.6654, 0.5476], ["Ga", 0.8335, 0.9988, 0.5472], ["Ga", 0.6658, 0.1654, 0.5468], ["Ga", 0.834, 0.5007, 0.5467], ["Ga", 0.0006, 0.8327, 0.5488], ["Ga", 0.9997, 0.3336, 0.5471], ["N", 0.0, 0.5, 0.5339], ["N", 0.1667, 0.8333, 0.5339], ["N", 0.0, 0.0, 0.5339], ["N", 0.1667, 0.3333, 0.5339], ["N", 0.3333, 0.6667, 0.5339], ["N", 0.3333, 0.1667, 0.5339], ["N", 0.5, 0.5, 0.5339], ["N", 0.6667, 0.8333, 0.5339], ["N", 0.5, 0.0, 0.5339], ["N", 0.6667, 0.3333, 0.5339], ["N", 0.8333, 0.6667, 0.5339], ["N", 0.8333, 0.1667, 0.5339], ["Ga", 0.0, 0.5, 0.4918], ["Ga", 0.1667, 0.8333, 0.4918], ["Ga", 0.0, 0.0, 0.4918], ["Ga", 0.1667, 0.3333, 0.4918], ["Ga", 0.3333, 0.6667, 0.4918], ["Ga", 0.3333, 0.1667, 0.4918], ["Ga", 0.5, 0.5, 0.4918], ["Ga", 0.6667, 0.8333, 0.4918], ["Ga", 0.5, 0.0, 0.4918], ["Ga", 0.6667, 0.3333, 0.4918], ["Ga", 0.8333, 0.6667, 0.4918], ["Ga", 0.8333, 0.1667, 0.4918], ["N", 0.1667, 0.6667, 0.478], ["N", 0.3333, 1.0, 0.478], ["N", 0.1667, 0.1667, 0.478], ["N", 0.3333, 0.5, 0.478], ["N", 0.5, 0.8333, 0.478], ["N", 0.5, 0.3333, 0.478], ["N", 0.6667, 0.6667, 0.478], ["N", 0.8333, 1.0, 0.478], ["N", 0.6667, 0.1667, 0.478], ["N", 0.8333, 0.5, 0.478], ["N", 0.0, 0.8333, 0.478], ["N", 1.0, 0.3333, 0.478], ["Ga", 0.1667, 0.6667, 0.4359], ["Ga", 0.3333, 1.0, 0.4359], ["Ga", 0.1667, 0.1667, 0.4359], ["Ga", 0.3333, 0.5, 0.4359], ["Ga", 0.5, 0.8333, 0.4359], ["Ga", 0.5, 0.3333, 0.4359], ["Ga", 0.6667, 0.6667, 0.4359], ["Ga", 0.8333, 1.0, 0.4359], ["Ga", 0.6667, 0.1667, 0.4359], ["Ga", 0.8333, 0.5, 0.4359], ["Ga", 0.0, 0.8333, 0.4359], ["Ga", 1.0, 0.3333, 0.4359], ["N", 0.0, 0.5, 0.4222], ["N", 0.1667, 0.8333, 0.4222], ["N", 0.0, 0.0, 0.4222], ["N", 0.1667, 0.3333, 0.4222], ["N", 0.3333, 0.6667, 0.4222], ["N", 0.3333, 0.1667, 0.4222], ["N", 0.5, 0.5, 0.4222], ["N", 0.6667, 0.8333, 0.4222], ["N", 0.5, 0.0, 0.4222], ["N", 0.6667, 0.3333, 0.4222], ["N", 0.8333, 0.6667, 0.4222], ["N", 0.8333, 0.1667, 0.4222], ["Ga", 0.0, 0.5, 0.3801], ["Ga", 0.1667, 0.8333, 0.3801], ["Ga", 0.0, 0.0, 0.3801], ["Ga", 0.1667, 0.3333, 0.3801], ["Ga", 0.3333, 0.6667, 0.3801], ["Ga", 0.3333, 0.1667, 0.3801], ["Ga", 0.5, 0.5, 0.3801], ["Ga", 0.6667, 0.8333, 0.3801], ["Ga", 0.5, 0.0, 0.3801], ["Ga", 0.6667, 0.3333, 0.3801], ["Ga", 0.8333, 0.6667, 0.3801], ["Ga", 0.8333, 0.1667, 0.3801], ["N", 0.1667, 0.6667, 0.3663], ["N", 0.3333, 1.0, 0.3663], ["N", 0.1667, 0.1667, 0.3663], ["N", 0.3333, 0.5, 0.3663], ["N", 0.5, 0.8333, 0.3663], ["N", 0.5, 0.3333, 0.3663], ["N", 0.6667, 0.6667, 0.3663], ["N", 0.8333, 1.0, 0.3663], ["N", 0.6667, 0.1667, 0.3663], ["N", 0.8333, 0.5, 0.3663], ["N", 0.0, 0.8333, 0.3663], ["N", 1.0, 0.3333, 0.3663], ["H", 0.3333, 1.0, 0.3444], ["H", 0.1667, 0.1667, 0.3444], ["H", 0.3333, 0.5, 0.3444], ["H", 0.5, 0.8333, 0.3444], ["H", 0.6667, 0.6667, 0.3444], ["H", 0.6667, 0.1667, 0.3444], ["H", 0.8333, 0.5, 0.3444], ["H", 0.0, 0.8333, 0.3444], ["H", 1.0, 0.3333, 0.3444], ["Ga", 0.9992, 0.5062, 0.9976], ["Ga", 0.1685, 0.8387, 0.0019], ["Ga", 0.9984, 0.9996, 0.9995], ["Ga", 0.1651, 0.3334, 0.9994], ["Ga", 0.333, 0.6683, 0.9987], ["Ga", 0.3355, 0.17, 0.9992], ["Ga", 0.4999, 0.5051, 0.9979], ["Ga", 0.6641, 0.837, 0.0004], ["Ga", 0.5008, 0.004, 0.0019], ["Ga", 0.6701, 0.3399, 0.0033], ["Ga", 0.8305, 0.6709, 0.0037], ["Ga", 0.8326, 0.169, 0.0004], ["N", 0.1671, 0.6686, 0.013], ["N", 0.3343, 0.0043, 0.0143], ["N", 0.1676, 0.167, 0.0131], ["N", 0.331, 0.4999, 0.0128], ["N", 0.4963, 0.835, 0.0144], ["N", 0.5, 0.3397, 0.0135], ["N", 0.6629, 0.67, 0.0142], ["N", 0.8325, 0.0018, 0.014], ["N", 0.669, 0.1709, 0.0151], ["N", 0.8367, 0.5059, 0.0148], ["N", 0.0008, 0.8376, 0.0151], ["N", 0.999, 0.3392, 0.0125], ["Ga", 0.1669, 0.6662, 0.0552], ["Ga", 0.3336, 0.001, 0.0561], ["Ga", 0.167, 0.1666, 0.0552], ["Ga", 0.3332, 0.4999, 0.055], ["Ga", 0.4991, 0.833, 0.0559], ["Ga", 0.4993, 0.3346, 0.0556], ["Ga", 0.6651, 0.6667, 0.056], ["Ga", 0.8333, 0.9999, 0.0557], ["Ga", 0.6675, 0.1668, 0.0565], ["Ga", 0.835, 0.5008, 0.0564], ["Ga", 0.0006, 0.8348, 0.0565], ["Ga", 0.0, 0.3346, 0.0551], ["N", 0.0, 0.5, 0.0696], ["N", 0.1667, 0.8333, 0.0696], ["N", 0.0, 0.0, 0.0696], ["N", 0.1667, 0.3333, 0.0696], ["N", 0.3333, 0.6667, 0.0696], ["N", 0.3333, 0.1667, 0.0696], ["N", 0.5, 0.5, 0.0696], ["N", 0.6667, 0.8333, 0.0696], ["N", 0.5, 0.0, 0.0696], ["N", 0.6667, 0.3333, 0.0696], ["N", 0.8333, 0.6667, 0.0696], ["N", 0.8333, 0.1667, 0.0696], ["Ga", 0.0, 0.5, 0.1117], ["Ga", 0.1667, 0.8333, 0.1117], ["Ga", 0.0, 0.0, 0.1117], ["Ga", 0.1667, 0.3333, 0.1117], ["Ga", 0.3333, 0.6667, 0.1117], ["Ga", 0.3333, 0.1667, 0.1117], ["Ga", 0.5, 0.5, 0.1117], ["Ga", 0.6667, 0.8333, 0.1117], ["Ga", 0.5, 0.0, 0.1117], ["Ga", 0.6667, 0.3333, 0.1117], ["Ga", 0.8333, 0.6667, 0.1117], ["Ga", 0.8333, 0.1667, 0.1117], ["N", 0.1667, 0.6667, 0.1255], ["N", 0.3333, 1.0, 0.1255], ["N", 0.1667, 0.1667, 0.1255], ["N", 0.3333, 0.5, 0.1255], ["N", 0.5, 0.8333, 0.1255], ["N", 0.5, 0.3333, 0.1255], ["N", 0.6667, 0.6667, 0.1255], ["N", 0.8333, 1.0, 0.1255], ["N", 0.6667, 0.1667, 0.1255], ["N", 0.8333, 0.5, 0.1255], ["N", 0.0, 0.8333, 0.1255], ["N", 1.0, 0.3333, 0.1255], ["Ga", 0.1667, 0.6667, 0.1676], ["Ga", 0.3333, 1.0, 0.1676], ["Ga", 0.1667, 0.1667, 0.1676], ["Ga", 0.3333, 0.5, 0.1676], ["Ga", 0.5, 0.8333, 0.1676], ["Ga", 0.5, 0.3333, 0.1676], ["Ga", 0.6667, 0.6667, 0.1676], ["Ga", 0.8333, 1.0, 0.1676], ["Ga", 0.6667, 0.1667, 0.1676], ["Ga", 0.8333, 0.5, 0.1676], ["Ga", 0.0, 0.8333, 0.1676], ["Ga", 1.0, 0.3333, 0.1676], ["N", 0.0, 0.5, 0.1814], ["N", 0.1667, 0.8333, 0.1814], ["N", 0.0, 0.0, 0.1814], ["N", 0.1667, 0.3333, 0.1814], ["N", 0.3333, 0.6667, 0.1814], ["N", 0.3333, 0.1667, 0.1814], ["N", 0.5, 0.5, 0.1814], ["N", 0.6667, 0.8333, 0.1814], ["N", 0.5, 0.0, 0.1814], ["N", 0.6667, 0.3333, 0.1814], ["N", 0.8333, 0.6667, 0.1814], ["N", 0.8333, 0.1667, 0.1814], ["Ga", 0.0, 0.5, 0.2235], ["Ga", 0.1667, 0.8333, 0.2235], ["Ga", 0.0, 0.0, 0.2235], ["Ga", 0.1667, 0.3333, 0.2235], ["Ga", 0.3333, 0.6667, 0.2235], ["Ga", 0.3333, 0.1667, 0.2235], ["Ga", 0.5, 0.5, 0.2235], ["Ga", 0.6667, 0.8333, 0.2235], ["Ga", 0.5, 0.0, 0.2235], ["Ga", 0.6667, 0.3333, 0.2235], ["Ga", 0.8333, 0.6667, 0.2235], ["Ga", 0.8333, 0.1667, 0.2235], ["N", 0.1667, 0.6667, 0.2372], ["N", 0.3333, 1.0, 0.2372], ["N", 0.1667, 0.1667, 0.2372], ["N", 0.3333, 0.5, 0.2372], ["N", 0.5, 0.8333, 0.2372], ["N", 0.5, 0.3333, 0.2372], ["N", 0.6667, 0.6667, 0.2372], ["N", 0.8333, 1.0, 0.2372], ["N", 0.6667, 0.1667, 0.2372], ["N", 0.8333, 0.5, 0.2372], ["N", 0.0, 0.8333, 0.2372], ["N", 1.0, 0.3333, 0.2372], ["H", 0.3333, 1.0, 0.2592], ["H", 0.1667, 0.1667, 0.2592], ["H", 0.3333, 0.5, 0.2592], ["H", 0.5, 0.8333, 0.2592], ["H", 0.6667, 0.6667, 0.2592], ["H", 0.6667, 0.1667, 0.2592], ["H", 0.8333, 0.5, 0.2592], ["H", 0.0, 0.8333, 0.2592], ["H", 1.0, 0.3333, 0.2592], ["O", 0.7694, 0.0218, 0.6888], ["Ta", 0.9934, 0.7053, 0.9448], ["O", 0.834, 0.1433, 0.6402], ["Ta", 0.7658, 0.4605, 0.6647], ["O", 0.8295, 0.8403, 0.7458], ["Ta", 0.8167, 0.9055, 0.6671], ["O", 0.1507, 0.8435, 0.9621], ["O", 0.6736, 0.8138, 0.6417], ["O", 0.1303, 0.2967, 0.9607], ["O", 0.3864, 0.5997, 0.8995], ["O", 0.5342, 0.0879, 0.7128], ["O", 0.4571, 0.4824, 0.6412], ["Ta", 0.2984, 0.0268, 0.7257], ["O", 0.8909, 0.958, 0.7993], ["O", 0.5929, 0.4193, 0.6842], ["O", 0.0169, 0.2858, 0.9065], ["Ta", 0.8578, 0.8684, 0.9016], ["Ta", 0.6257, 0.0682, 0.6793], ["O", 0.3567, 0.8281, 0.8713], ["O", 0.9753, 0.985, 0.6443], ["O", 0.5104, 0.5435, 0.9589], ["O", 0.1185, 0.9987, 0.7332], ["O", 0.5298, 0.6796, 0.7772], ["O", 0.3814, 0.6558, 0.8326], ["O", 0.3357, 0.1951, 0.7033], ["O", 0.4333, 0.1409, 0.7555], ["O", 0.8445, 0.6905, 0.9642], ["O", 0.263, 0.2339, 0.8443], ["Ta", 0.4935, 0.6758, 0.936], ["O", 0.0409, 0.068, 0.9037], ["O", 0.3377, 0.2012, 0.6437], ["O", 0.2871, 0.6718, 0.778], ["O", 0.2217, 0.6112, 0.6967], ["O", 0.5422, 0.3368, 0.9112], ["O", 0.9809, 0.1426, 0.749], ["Ta", 0.8159, 0.9841, 0.8319], ["O", 0.6646, 0.5435, 0.7451], ["O", 0.516, 0.8524, 0.916], ["O", 0.3407, 0.6505, 0.6439], ["O", 0.3724, 0.8842, 0.8159], ["O", 0.837, 0.6319, 0.8565], ["Be", 0.2402, 0.4851, 0.707], ["O", 0.2702, 0.905, 0.6949], ["O", 0.6789, 0.2684, 0.7858], ["O", 0.7626, 0.1305, 0.8286], ["O", 0.9814, 0.14, 0.8488], ["O", 0.6267, 0.1442, 0.9148], ["Ta", 0.543, 0.2197, 0.9414], ["O", 0.8206, 0.6227, 0.6427], ["Ta", 0.0058, 0.3318, 0.742], ["O", 0.8256, 0.7814, 0.6924], ["Ta", 0.5741, 0.5433, 0.7795], ["O", 0.1967, 0.4131, 0.7368], ["O", 0.4075, 0.1197, 0.821], ["O", 0.6473, 0.3398, 0.6366], ["O", 0.8043, 0.0068, 0.9157], ["O", 0.9736, 0.3184, 0.7859], ["O", 0.1087, 0.6151, 0.8694], ["Be", 0.6914, 0.551, 0.8424], ["O", 0.2108, 0.8001, 0.642], ["O", 0.8608, 0.561, 0.7008], ["O", 0.0268, 0.5144, 0.7477], ["O", 0.6334, 0.8453, 0.9615], ["Ta", 0.3269, 0.9513, 0.8499], ["O", 0.7624, 0.2748, 0.678], ["O", 0.4131, 0.3711, 0.7874], ["O", 0.4905, 0.8644, 0.6834], ["O", 0.6861, 0.7327, 0.9143], ["O", 0.1199, 0.3388, 0.6418], ["Ta", 0.8328, 0.6775, 0.7262], ["O", 0.9956, 0.546, 0.958], ["Ta", 0.9877, 0.992, 0.7613], ["O", 0.008, 0.3183, 0.6991], ["O", 0.8315, 0.1487, 0.96], ["Ta", 0.1099, 0.2495, 0.8776], ["Ta", 0.9914, 0.1547, 0.939], ["O", 0.3866, 0.1052, 0.8765], ["Ta", 0.459, 0.7919, 0.7993], ["O", 0.0566, 0.681, 0.8037], ["Be", 0.3717, 0.5394, 0.6559], ["Ta", 0.0019, 0.651, 0.8437], ["Ta", 0.4294, 0.2945, 0.8787], ["Ta", 0.2999, 0.7694, 0.6739], ["O", 0.3507, 0.6673, 0.9594], ["O", 0.7858, 0.2173, 0.7394], ["O", 0.1784, 0.4269, 0.8599], ["Ta", 0.604, 0.1286, 0.7543], ["O", 0.9491, 0.4624, 0.6435], ["O", 0.5612, 0.9601, 0.7713], ["O", 0.978, 0.7214, 0.7506], ["O", 0.5301, 0.0437, 0.9629], ["O", 0.1339, 0.8586, 0.8481], ["O", 0.3769, 0.1763, 0.9604], ["Ta", 0.3096, 0.1998, 0.8082], ["Ta", 0.8299, 0.2963, 0.8088], ["O", 0.2891, 0.3102, 0.8969], ["O", 0.6915, 0.5834, 0.8095], ["Ta", 0.1313, 0.6879, 0.7668], ["O", 0.2516, 0.8638, 0.7507], ["O", 0.9857, 0.0037, 0.9598], ["Ta", 0.6455, 0.0049, 0.9349], ["O", 0.8224, 0.8707, 0.8625], ["O", 0.5537, 0.4316, 0.854], ["O", 0.3286, 0.4509, 0.685], ["O", 0.6838, 0.3472, 0.9636], ["O", 0.6254, 0.8639, 0.8229], ["Ta", 0.404, 0.3286, 0.6739], ["O", 0.965, 0.7741, 0.9089], ["Ta", 0.9568, 0.3081, 0.6608], ["O", 0.5391, 0.0478, 0.644], ["O", 0.8918, 0.4485, 0.8325], ["O", 0.1541, 0.0697, 0.7888], ["Ta", 0.2929, 0.6218, 0.868]]}, "structure_after_r2scan": {"lattice_angstrom": [[9.567, 5.524, 0.0], [-9.567, 5.524, 0.0], [0.0, 0.0, 46.487]], "sites_fractional": [["Ga", 0.9941, 0.4964, 0.6026], ["Ga", 0.1709, 0.8288, 0.6056], ["Ga", 0.9991, 0.9974, 0.6043], ["Ga", 0.162, 0.3326, 0.6033], ["Ga", 0.331, 0.6633, 0.6044], ["Ga", 0.3338, 0.1701, 0.6049], ["Ga", 0.4961, 0.4955, 0.6027], ["Ga", 0.6638, 0.8281, 0.6021], ["Ga", 0.5025, 0.005, 0.6052], ["Ga", 0.6626, 0.3311, 0.5994], ["Ga", 0.831, 0.6607, 0.604], ["Ga", 0.8297, 0.16, 0.6008], ["N", 0.1638, 0.6603, 0.59], ["N", 0.3337, 0.0016, 0.5915], ["N", 0.1638, 0.1654, 0.5909], ["N", 0.3292, 0.4977, 0.5893], ["N", 0.4978, 0.8341, 0.5911], ["N", 0.4948, 0.3312, 0.588], ["N", 0.6651, 0.6621, 0.5897], ["N", 0.8321, 0.9939, 0.589], ["N", 0.6659, 0.1642, 0.5885], ["N", 0.8327, 0.499, 0.5881], ["N", 0.0022, 0.8302, 0.5918], ["N", 0.9952, 0.3307, 0.5889], ["Ga", 0.1664, 0.6658, 0.548], ["Ga", 0.3336, 0.0006, 0.5488], ["Ga", 0.1666, 0.1667, 0.5483], ["Ga", 0.3326, 0.4998, 0.5477], ["Ga", 0.4993, 0.8338, 0.5483], ["Ga", 0.4983, 0.333, 0.547], ["Ga", 0.6666, 0.6655, 0.5477], ["Ga", 0.8336, 0.999, 0.5473], ["Ga", 0.6661, 0.1657, 0.547], ["Ga", 0.834, 0.5006, 0.5469], ["Ga", 0.0007, 0.8328, 0.5488], ["Ga", 0.9998, 0.3337, 0.5473], ["N", 0.0, 0.5, 0.5339], ["N", 0.1667, 0.8333, 0.5339], ["N", 0.0, 0.0, 0.5339], ["N", 0.1667, 0.3333, 0.5339], ["N", 0.3333, 0.6667, 0.5339], ["N", 0.3333, 0.1667, 0.5339], ["N", 0.5, 0.5, 0.5339], ["N", 0.6667, 0.8333, 0.5339], ["N", 0.5, 0.0, 0.5339], ["N", 0.6667, 0.3333, 0.5339], ["N", 0.8333, 0.6667, 0.5339], ["N", 0.8333, 0.1667, 0.5339], ["Ga", 0.0, 0.5, 0.4918], ["Ga", 0.1667, 0.8333, 0.4918], ["Ga", 0.0, 0.0, 0.4918], ["Ga", 0.1667, 0.3333, 0.4918], ["Ga", 0.3333, 0.6667, 0.4918], ["Ga", 0.3333, 0.1667, 0.4918], ["Ga", 0.5, 0.5, 0.4918], ["Ga", 0.6667, 0.8333, 0.4918], ["Ga", 0.5, 0.0, 0.4918], ["Ga", 0.6667, 0.3333, 0.4918], ["Ga", 0.8333, 0.6667, 0.4918], ["Ga", 0.8333, 0.1667, 0.4918], ["N", 0.1667, 0.6667, 0.478], ["N", 0.3333, 1.0, 0.478], ["N", 0.1667, 0.1667, 0.478], ["N", 0.3333, 0.5, 0.478], ["N", 0.5, 0.8333, 0.478], ["N", 0.5, 0.3333, 0.478], ["N", 0.6667, 0.6667, 0.478], ["N", 0.8333, 1.0, 0.478], ["N", 0.6667, 0.1667, 0.478], ["N", 0.8333, 0.5, 0.478], ["N", 0.0, 0.8333, 0.478], ["N", 1.0, 0.3333, 0.478], ["Ga", 0.1667, 0.6667, 0.4359], ["Ga", 0.3333, 1.0, 0.4359], ["Ga", 0.1667, 0.1667, 0.4359], ["Ga", 0.3333, 0.5, 0.4359], ["Ga", 0.5, 0.8333, 0.4359], ["Ga", 0.5, 0.3333, 0.4359], ["Ga", 0.6667, 0.6667, 0.4359], ["Ga", 0.8333, 1.0, 0.4359], ["Ga", 0.6667, 0.1667, 0.4359], ["Ga", 0.8333, 0.5, 0.4359], ["Ga", 0.0, 0.8333, 0.4359], ["Ga", 1.0, 0.3333, 0.4359], ["N", 0.0, 0.5, 0.4222], ["N", 0.1667, 0.8333, 0.4222], ["N", 0.0, 0.0, 0.4222], ["N", 0.1667, 0.3333, 0.4222], ["N", 0.3333, 0.6667, 0.4222], ["N", 0.3333, 0.1667, 0.4222], ["N", 0.5, 0.5, 0.4222], ["N", 0.6667, 0.8333, 0.4222], ["N", 0.5, 0.0, 0.4222], ["N", 0.6667, 0.3333, 0.4222], ["N", 0.8333, 0.6667, 0.4222], ["N", 0.8333, 0.1667, 0.4222], ["Ga", 0.0, 0.5, 0.3801], ["Ga", 0.1667, 0.8333, 0.3801], ["Ga", 0.0, 0.0, 0.3801], ["Ga", 0.1667, 0.3333, 0.3801], ["Ga", 0.3333, 0.6667, 0.3801], ["Ga", 0.3333, 0.1667, 0.3801], ["Ga", 0.5, 0.5, 0.3801], ["Ga", 0.6667, 0.8333, 0.3801], ["Ga", 0.5, 0.0, 0.3801], ["Ga", 0.6667, 0.3333, 0.3801], ["Ga", 0.8333, 0.6667, 0.3801], ["Ga", 0.8333, 0.1667, 0.3801], ["N", 0.1667, 0.6667, 0.3663], ["N", 0.3333, 1.0, 0.3663], ["N", 0.1667, 0.1667, 0.3663], ["N", 0.3333, 0.5, 0.3663], ["N", 0.5, 0.8333, 0.3663], ["N", 0.5, 0.3333, 0.3663], ["N", 0.6667, 0.6667, 0.3663], ["N", 0.8333, 1.0, 0.3663], ["N", 0.6667, 0.1667, 0.3663], ["N", 0.8333, 0.5, 0.3663], ["N", 0.0, 0.8333, 0.3663], ["N", 1.0, 0.3333, 0.3663], ["H", 0.3333, 1.0, 0.3444], ["H", 0.1667, 0.1667, 0.3444], ["H", 0.3333, 0.5, 0.3444], ["H", 0.5, 0.8333, 0.3444], ["H", 0.6667, 0.6667, 0.3444], ["H", 0.6667, 0.1667, 0.3444], ["H", 0.8333, 0.5, 0.3444], ["H", 0.0, 0.8333, 0.3444], ["H", 1.0, 0.3333, 0.3444], ["Ga", 0.0016, 0.5048, 0.9981], ["Ga", 0.1698, 0.8375, 0.0017], ["Ga", 0.0007, 0.9995, 0.9995], ["Ga", 0.1673, 0.3328, 0.9994], ["Ga", 0.3354, 0.6681, 0.9986], ["Ga", 0.338, 0.1696, 0.9991], ["Ga", 0.502, 0.5049, 0.9982], ["Ga", 0.6663, 0.8367, 0.0006], ["Ga", 0.5028, 0.0034, 0.0019], ["Ga", 0.6716, 0.3392, 0.0033], ["Ga", 0.8336, 0.6704, 0.0033], ["Ga", 0.8351, 0.1685, 0.0003], ["N", 0.1695, 0.6683, 0.0131], ["N", 0.336, 0.0034, 0.0141], ["N", 0.17, 0.1667, 0.0131], ["N", 0.333, 0.4997, 0.0129], ["N", 0.4986, 0.8349, 0.0144], ["N", 0.5021, 0.3393, 0.0136], ["N", 0.666, 0.67, 0.0141], ["N", 0.8349, 0.0018, 0.014], ["N", 0.6712, 0.1705, 0.0149], ["N", 0.8385, 0.505, 0.0149], ["N", 0.0028, 0.8375, 0.015], ["N", 0.0013, 0.338, 0.0126], ["Ga", 0.1672, 0.6663, 0.0553], ["Ga", 0.3337, 0.0008, 0.056], ["Ga", 0.1672, 0.1665, 0.0552], ["Ga", 0.3333, 0.4999, 0.055], ["Ga", 0.4993, 0.833, 0.0559], ["Ga", 0.4994, 0.3345, 0.0556], ["Ga", 0.6656, 0.6668, 0.0559], ["Ga", 0.8336, 0.0, 0.0557], ["Ga", 0.6677, 0.1668, 0.0564], ["Ga", 0.835, 0.5008, 0.0564], ["Ga", 0.0007, 0.8348, 0.0564], ["Ga", 0.0003, 0.3344, 0.0551], ["N", 0.0, 0.5, 0.0696], ["N", 0.1667, 0.8333, 0.0696], ["N", 0.0, 0.0, 0.0696], ["N", 0.1667, 0.3333, 0.0696], ["N", 0.3333, 0.6667, 0.0696], ["N", 0.3333, 0.1667, 0.0696], ["N", 0.5, 0.5, 0.0696], ["N", 0.6667, 0.8333, 0.0696], ["N", 0.5, 0.0, 0.0696], ["N", 0.6667, 0.3333, 0.0696], ["N", 0.8333, 0.6667, 0.0696], ["N", 0.8333, 0.1667, 0.0696], ["Ga", 0.0, 0.5, 0.1117], ["Ga", 0.1667, 0.8333, 0.1117], ["Ga", 0.0, 0.0, 0.1117], ["Ga", 0.1667, 0.3333, 0.1117], ["Ga", 0.3333, 0.6667, 0.1117], ["Ga", 0.3333, 0.1667, 0.1117], ["Ga", 0.5, 0.5, 0.1117], ["Ga", 0.6667, 0.8333, 0.1117], ["Ga", 0.5, 0.0, 0.1117], ["Ga", 0.6667, 0.3333, 0.1117], ["Ga", 0.8333, 0.6667, 0.1117], ["Ga", 0.8333, 0.1667, 0.1117], ["N", 0.1667, 0.6667, 0.1255], ["N", 0.3333, 1.0, 0.1255], ["N", 0.1667, 0.1667, 0.1255], ["N", 0.3333, 0.5, 0.1255], ["N", 0.5, 0.8333, 0.1255], ["N", 0.5, 0.3333, 0.1255], ["N", 0.6667, 0.6667, 0.1255], ["N", 0.8333, 1.0, 0.1255], ["N", 0.6667, 0.1667, 0.1255], ["N", 0.8333, 0.5, 0.1255], ["N", 0.0, 0.8333, 0.1255], ["N", 1.0, 0.3333, 0.1255], ["Ga", 0.1667, 0.6667, 0.1676], ["Ga", 0.3333, 1.0, 0.1676], ["Ga", 0.1667, 0.1667, 0.1676], ["Ga", 0.3333, 0.5, 0.1676], ["Ga", 0.5, 0.8333, 0.1676], ["Ga", 0.5, 0.3333, 0.1676], ["Ga", 0.6667, 0.6667, 0.1676], ["Ga", 0.8333, 1.0, 0.1676], ["Ga", 0.6667, 0.1667, 0.1676], ["Ga", 0.8333, 0.5, 0.1676], ["Ga", 0.0, 0.8333, 0.1676], ["Ga", 1.0, 0.3333, 0.1676], ["N", 0.0, 0.5, 0.1814], ["N", 0.1667, 0.8333, 0.1814], ["N", 0.0, 0.0, 0.1814], ["N", 0.1667, 0.3333, 0.1814], ["N", 0.3333, 0.6667, 0.1814], ["N", 0.3333, 0.1667, 0.1814], ["N", 0.5, 0.5, 0.1814], ["N", 0.6667, 0.8333, 0.1814], ["N", 0.5, 0.0, 0.1814], ["N", 0.6667, 0.3333, 0.1814], ["N", 0.8333, 0.6667, 0.1814], ["N", 0.8333, 0.1667, 0.1814], ["Ga", 0.0, 0.5, 0.2235], ["Ga", 0.1667, 0.8333, 0.2235], ["Ga", 0.0, 0.0, 0.2235], ["Ga", 0.1667, 0.3333, 0.2235], ["Ga", 0.3333, 0.6667, 0.2235], ["Ga", 0.3333, 0.1667, 0.2235], ["Ga", 0.5, 0.5, 0.2235], ["Ga", 0.6667, 0.8333, 0.2235], ["Ga", 0.5, 0.0, 0.2235], ["Ga", 0.6667, 0.3333, 0.2235], ["Ga", 0.8333, 0.6667, 0.2235], ["Ga", 0.8333, 0.1667, 0.2235], ["N", 0.1667, 0.6667, 0.2372], ["N", 0.3333, 1.0, 0.2372], ["N", 0.1667, 0.1667, 0.2372], ["N", 0.3333, 0.5, 0.2372], ["N", 0.5, 0.8333, 0.2372], ["N", 0.5, 0.3333, 0.2372], ["N", 0.6667, 0.6667, 0.2372], ["N", 0.8333, 1.0, 0.2372], ["N", 0.6667, 0.1667, 0.2372], ["N", 0.8333, 0.5, 0.2372], ["N", 0.0, 0.8333, 0.2372], ["N", 1.0, 0.3333, 0.2372], ["H", 0.3333, 1.0, 0.2592], ["H", 0.1667, 0.1667, 0.2592], ["H", 0.3333, 0.5, 0.2592], ["H", 0.5, 0.8333, 0.2592], ["H", 0.6667, 0.6667, 0.2592], ["H", 0.6667, 0.1667, 0.2592], ["H", 0.8333, 0.5, 0.2592], ["H", 0.0, 0.8333, 0.2592], ["H", 1.0, 0.3333, 0.2592], ["O", 0.7752, 0.0238, 0.6892], ["Ta", 0.9979, 0.6953, 0.9442], ["O", 0.8373, 0.1451, 0.6408], ["Ta", 0.7706, 0.4639, 0.6652], ["O", 0.8357, 0.845, 0.7449], ["Ta", 0.8229, 0.9086, 0.6668], ["O", 0.151, 0.8356, 0.962], ["O", 0.6783, 0.8179, 0.6418], ["O", 0.1336, 0.2931, 0.9608], ["O", 0.3897, 0.5939, 0.8997], ["O", 0.5402, 0.086, 0.7129], ["O", 0.462, 0.4853, 0.6413], ["Ta", 0.3073, 0.0286, 0.7254], ["O", 0.8995, 0.95, 0.7992], ["O", 0.6009, 0.4274, 0.685], ["O", 0.0246, 0.2798, 0.9059], ["Ta", 0.8631, 0.8633, 0.9019], ["Ta", 0.6313, 0.0683, 0.6791], ["O", 0.3592, 0.8197, 0.8719], ["O", 0.9817, 0.9886, 0.6443], ["O", 0.512, 0.5402, 0.9592], ["O", 0.1283, 0.0045, 0.7322], ["O", 0.53, 0.672, 0.7771], ["O", 0.3851, 0.652, 0.8325], ["O", 0.3496, 0.1992, 0.7031], ["O", 0.4411, 0.1402, 0.756], ["O", 0.8513, 0.6835, 0.9639], ["O", 0.2713, 0.2275, 0.8441], ["Ta", 0.4975, 0.6728, 0.9361], ["O", 0.0451, 0.0602, 0.9039], ["O", 0.3414, 0.2032, 0.6439], ["O", 0.2914, 0.6721, 0.7775], ["O", 0.2274, 0.6141, 0.6972], ["O", 0.5468, 0.3333, 0.9111], ["O", 0.9926, 0.1454, 0.7509], ["Ta", 0.8229, 0.9758, 0.8317], ["O", 0.6747, 0.5459, 0.7447], ["O", 0.5203, 0.8491, 0.916], ["O", 0.3426, 0.6491, 0.644], ["O", 0.3802, 0.88, 0.8167], ["O", 0.8436, 0.6292, 0.8565], ["Be", 0.2469, 0.4887, 0.7074], ["O", 0.277, 0.906, 0.6948], ["O", 0.6854, 0.2616, 0.7867], ["O", 0.7736, 0.1249, 0.8295], ["O", 0.9907, 0.129, 0.8485], ["O", 0.6344, 0.1428, 0.9151], ["Ta", 0.546, 0.2154, 0.9413], ["O", 0.8236, 0.6246, 0.6429], ["Ta", 0.0116, 0.3318, 0.7428], ["O", 0.8297, 0.7833, 0.692], ["Ta", 0.5814, 0.5407, 0.7792], ["O", 0.202, 0.4165, 0.7371], ["O", 0.4173, 0.1163, 0.8217], ["O", 0.6487, 0.3413, 0.6375], ["O", 0.8093, 0.003, 0.9159], ["O", 0.9815, 0.3205, 0.7864], ["O", 0.1125, 0.6075, 0.8701], ["Be", 0.6993, 0.5477, 0.8419], ["O", 0.2148, 0.8017, 0.642], ["O", 0.8708, 0.5661, 0.7007], ["O", 0.0289, 0.5141, 0.7481], ["O", 0.6378, 0.8434, 0.9617], ["Ta", 0.3334, 0.9457, 0.8505], ["O", 0.7674, 0.2774, 0.6783], ["O", 0.424, 0.3672, 0.7875], ["O", 0.4959, 0.8648, 0.6829], ["O", 0.6908, 0.7299, 0.9153], ["O", 0.1243, 0.3417, 0.6422], ["Ta", 0.8405, 0.682, 0.7259], ["O", 0.0, 0.5377, 0.9584], ["Ta", 0.9969, 0.9904, 0.7612], ["O", 0.0116, 0.3183, 0.6997], ["O", 0.8361, 0.146, 0.96], ["Ta", 0.1183, 0.2429, 0.8771], ["Ta", 0.9957, 0.1515, 0.9388], ["O", 0.3956, 0.0992, 0.8775], ["Ta", 0.4645, 0.7877, 0.799], ["O", 0.0625, 0.6766, 0.804], ["Be", 0.3735, 0.5382, 0.6561], ["Ta", 0.0074, 0.6454, 0.8439], ["Ta", 0.4369, 0.2882, 0.878], ["Ta", 0.3047, 0.77, 0.6737], ["O", 0.3555, 0.667, 0.9594], ["O", 0.793, 0.2167, 0.7397], ["O", 0.1831, 0.4193, 0.8594], ["Ta", 0.6105, 0.1258, 0.7545], ["O", 0.9537, 0.4648, 0.6438], ["O", 0.5648, 0.9555, 0.7712], ["O", 0.9846, 0.7291, 0.7512], ["O", 0.5332, 0.0396, 0.9628], ["O", 0.1408, 0.8526, 0.849], ["O", 0.3806, 0.1733, 0.9605], ["Ta", 0.3195, 0.1945, 0.8078], ["Ta", 0.8364, 0.2907, 0.8098], ["O", 0.2959, 0.3025, 0.8967], ["O", 0.6982, 0.5847, 0.8095], ["Ta", 0.1361, 0.6888, 0.7667], ["O", 0.2563, 0.8664, 0.7508], ["O", 0.9886, 0.9997, 0.9599], ["Ta", 0.6506, 0.0016, 0.9348], ["O", 0.8231, 0.8626, 0.8629], ["O", 0.564, 0.426, 0.8537], ["O", 0.3342, 0.4526, 0.6855], ["O", 0.6849, 0.3436, 0.9636], ["O", 0.6324, 0.8585, 0.8219], ["Ta", 0.4115, 0.3324, 0.6738], ["O", 0.9672, 0.7669, 0.9087], ["Ta", 0.9611, 0.3107, 0.6615], ["O", 0.542, 0.0492, 0.6441], ["O", 0.8938, 0.4424, 0.8333], ["O", 0.1636, 0.0638, 0.7886], ["Ta", 0.2967, 0.615, 0.8679]]}, "definitions": "The barrier for holes is the channel's valence edge less the insulator's, and that for electrons is the insulator's conduction edge less the channel's. By our own rule, the glass's valence edge passes over one filled level for every 20 anions, which in oxides usually puts it 0.2 to 0.7 eV under the highest, and with nitrogen can put it further. Its conduction edge passes over up to as many empty levels that are spread over fewer than ten atoms.", "run_times": ["r²SCAN and HSE06 on the channel's crystal (4 atoms): 11 s on 16 vCPUs (Intel Xeon).", "melt, quench and vibrations of the glass with PET-MAD, 6 runs (97 atoms): 1,395 to 1,918 s each on 4 vCPUs (AMD EPYC).", "r²SCAN relaxation of the glass in the DFT code, 6 runs (97 atoms): 263 to 558 s each on 16 vCPUs (AMD EPYC, Intel Xeon).", "levels of the glass in the DFT code, once with HSE06 and twice with dielectric-dependent PBE0, 6 runs (97 atoms): 185 to 330 s each on 16 vCPUs (AMD EPYC).", "melt and quench of the insulator on the channel with PET-MAD, 10 runs (281 atoms): 1,075 to 1,841 s each on 16 vCPUs (AMD EPYC).", "r²SCAN relaxation of the stack in the DFT code, 10 runs (371 atoms): 356 to 1,646 s each on 16 vCPUs (Intel Xeon)."]}